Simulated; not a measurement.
{"formula": "HgGeSe", "space_group": "Pmn2_1", "property": "relaxed structure and formation energy", "method": {"name": "r²SCAN+rVV10", "program": "our DFT code", "known_error": "On compounds with a large volume per atom in our tests, it missed measured formation enthalpies by 0.06 eV per atom and volumes by 1.7% on average. Its competing phases and elements may have used one too. Put on one zero, their energies agreed within 0.13 meV per atom in nine of ten, but about one magnetic run in fifty ended in another state."}, "notes": ["A learned potential took the relaxation's first steps, and DFT finished it. No distortion of lower symmetry was looked for, except any that an order of spins or orbitals brings, so the crystal may be unstable against one.", "The values with spin–orbit coupling rest on a further run, with no atom moved. All the others leave it out. In our tests on six compounds, our DFT code and VASP differed by 0.01 eV per atom on average in the coupling's effect on the formation energy.", "The hull is built from a list of measured and predicted phases of these elements, in the same method. Most of those were relaxed by a learned potential and then loosely by DFT, which in a few left the potential's cell as it was."], "caution": "Some of these results are doubtful; see the notes after them.", "values": {"formation_energy_eV_per_atom": -0.086, "energy_above_hull_meV_per_atom": 83, "cohesive_energy_eV_per_atom": 2.59, "band_gap_eV": 0.43, "gap_is_direct": false, "least_direct_gap_eV": 1.11, "density_g_per_cm3": 7.41, "volume_Å3_per_atom": 26.29, "magnetic_order": "none", "formation_energy_with_spin_orbit_eV_per_atom": -0.064, "band_gap_with_spin_orbit_eV": 0.34, "least_direct_gap_with_spin_orbit_eV": 1.03, "dimensions_of_bonding": 3, "is_polar": true, "nearest_neighbours_Å": {"Ge–Se": 2.55, "Hg–Ge": 3.24}, "neighbours": {"Hg": "2 Ge at 3.24 Å, 1 Se at 3.39 Å and 4 Hg at 3.45 Å [2 more Se at 3.72 Å]", "Ge": "4 Se (2 at 2.55, 1 at 2.58 and 1 at 3.25 Å) and 2 Hg at 3.24 Å [GeSe₄, all to one side, with angles of 80, 91, 94 and 171°]", "Se": "4 Ge (2 at 2.55, 1 at 2.58 and 1 at 3.25 Å) and 1 Hg at 3.39 Å [SeGe₃ trigonal pyramid]"}, "shortest_distances_of_other_pairs_Å": {"Ge–Ge": 3.64}, "lowest_mixture_of_other_formulas": [{"formula": "HgSe", "space_group": "P3_221", "share_of_atoms": 0.667, "formation_energy_eV_per_atom": -0.254, "structure_is_from": "the Materials Project"}, {"formula": "Ge", "share_of_atoms": 0.333}], "energy_above_that_mixture_meV_per_atom": 83}, "structure": {"cell": {"a": 3.644, "b": 7.457, "c": 5.806}, "sites": [["Hg", "2a", 0, 0.0284, 0], ["Ge", "2a", 0, 0.6318, 0.353], ["Se", "2a", 0, 0.6026, 0.7954]], "relaxed_in": "r²SCAN+rVV10", "before_relaxation": {"source": "a calculated one from the Alexandria database", "space_group": "Pmn2_1", "cell": {"a": 3.791, "b": 7.849, "c": 5.755}, "sites": [["Hg", "2a", 0, 0.0591, 0], ["Ge", "2a", 0, 0.6064, 0.4941], ["Se", "2a", 0, 0.6172, 0.9575]]}}, "notes_on_the_results": {"notes": ["With a gap as narrow as this crystal's, r²SCAN+rVV10 can put the wrong valley lowest, as it does in Ge.", "In a separate calculation of its elastic constants at 0 K, a strain lowered the structure's energy, so it came out mechanically unstable. These values are for it undistorted.", "The crystal's relaxation moved far from the starting structure.", "The formation energy is relative to solid Hg, diamond Ge and trigonal Se.", "Another structure of this formula, one from Alexandria in space group P2_1/m, lies 12 meV per atom below the crystal. That structure has a formation energy of −0.097 eV per atom and 24.1 Å³ per atom, and is listed with 6 atoms in its primitive cell. On its own mesh of k-points, that structure's gap is zero in r²SCAN+rVV10.", "The HgSe in the mixture lies 24 meV per atom below its usual form, which is in space group F-43m (COD 9000047).", "No moments survive from a start with parallel spins.", "The band gap is indirect, from a point near k = (0.1, 0, 0.29) to the zone-boundary point k = (0.5, 0, 0.5). The least direct gap lies at a point near k = (0, 0.06, 0.32). Here k is in the reciprocal axes of the conventional cell.", "In r²SCAN+rVV10, a gap as narrow as this crystal's is often half the real one, or less."]}, "run_times": {"relaxation_and_ground_state": ["The learned potential PET-MAD, first guess at the structure, which DFT may not use (6 atoms): 12 s on 4 vCPUs (AMD EPYC).", "Our DFT code, r²SCAN+rVV10 single point, 3 runs (6 atoms): from 9 s (90 k-points) to 15 s (256 k-points) on 4 vCPUs (AMD EPYC), summing to 36 s.", "Our DFT code, r²SCAN+rVV10 relaxation (6 atoms, 108 k-points, 12 steps): 34 s on 4 vCPUs (AMD EPYC).", "Our DFT code, r²SCAN+rVV10 relaxation (6 atoms, 240 k-points, 5 steps): 10 s on 16 vCPUs (AMD EPYC).", "Our DFT code, r²SCAN+rVV10 single point with band energies (6 atoms, 144 k-points, bands at 164 k-points): 11 s on 16 vCPUs (AMD EPYC).", "Our DFT code, r²SCAN+rVV10 single point with band energies, 4 runs (6 atoms, 144 k-points): from 12 s (bands at 28 k-points) to 12 s (bands at 10 k-points) on 4 vCPUs (AMD EPYC), summing to 48 s.", "Our DFT code, r²SCAN+rVV10+SOC single point with band energies (6 atoms, 90 k-points, bands at 16 k-points): 13 s on 16 vCPUs (AMD EPYC).", "Together these used 18 vCPU-minutes."]}}